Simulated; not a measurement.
{"formula": "NbAl3", "space_group": "I4/mmm", "property": "relaxed structure and ground state", "method": {"name": "AM05", "program": "VASP 6.6.1", "in_general": "The crystal is relaxed with density functional theory in VASP, a plane-wave PAW code, using AM05, a GGA functional, with spin. DFT starts from a learned potential's guess (PET-MAD or PET-OMat) where that lies near the starting structure, and from the starting structure too where the guess goes far. A few collinear magnetic orders are tried wherever a moment survives, and the relaxation keeps the starting symmetry unless such an order lowers it. All this is at 0 K, for perfectly ordered crystals, without zero-point energy, spin–orbit coupling, a Hubbard U or long-range dispersion forces. VASP gives the energies, forces and stresses, and our own optimiser moves the atoms and the cell, with the stress corrected for the finite cutoff."}, "structure": {"cell": {"a": 3.823, "c": 8.558}, "sites": [["Nb", "2a", 0, 0, 0], ["Al", "2b", 0, 0, 0.5], ["Al", "4d", 0, 0.5, 0.25]], "relaxed_in": "AM05", "starting_structure": "a calculated one from the Materials Project", "before_relaxation": {"space_group": "I4/mmm", "cell": {"a": 3.834, "c": 8.585}, "sites": [["Nb", "2a", 0, 0, 0], ["Al", "2b", 0, 0, 0.5], ["Al", "4d", 0, 0.5, 0.25]]}}, "values": {"volume_Å3_per_atom": 15.63, "density_g_per_cm3": 4.62, "formation_energy_eV_per_atom": -0.428, "band_gap_eV": 0.0, "magnetic_order": "none"}, "notes_on_the_results": {"notes": ["Relaxed NbAl₃: space group I4/mmm, 4 atoms in the primitive cell, 15.63 Å³ per atom, 4.62 g/cm³", "Neighbours: Nb has 12 Al (4 at 2.70 and 8 at 2.87 Å) [cuboctahedron]. Al1 has 4 Nb at 2.70 Å and 8 Al at 2.87 Å [cuboctahedron]. Al2 has 8 Al (4 at 2.70 and 4 at 2.87 Å) and 4 Nb at 2.87 Å [cuboctahedron]. The shortest Nb–Nb distance is 3.82 Å.", "Formation energy: −0.428 eV per atom, from bcc Nb (space group Im-3m) and fcc Al (space group Fm-3m).", "Magnetism: no moments survive from a start with parallel spins.", "Band gap (AM05): none, as the valence and conduction bands overlap, by at least 0.35 eV. The density of states at the Fermi level, averaged over about 0.1 eV, is 0.15 per eV per atom."]}, "run_times": {"this_calculation": ["VASP, AM05 single point (4 atoms, 75 k-points, spin-polarised, light settings): 10 s on 16 vCPUs (AMD EPYC).", "The learned potential PET-OMat, finite-difference Hessian to precondition DFT's relaxation, 2 runs (4 atoms): 10 to 11 s each on 4 vCPUs (AMD EPYC).", "VASP, AM05 relaxation, 2 runs (4 atoms, 3 steps): 29 s (400 k-points) and 58 s (2,025 k-points) on 16 vCPUs (AMD EPYC).", "VASP, AM05 single point with band energies (4 atoms, 800 k-points, bands at 743 k-points): 51 s on 16 vCPUs (AMD EPYC).", "Together these used 41 vCPU-minutes."]}}